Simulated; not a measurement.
{"step": "Ti(NH)F4* → TiF4* + NH*", "face": "TiN(100)", "about": "Part of a network of reactions for the thermal atomic layer deposition of TiN on itself. The slab was cut from the crystal at rev-vdW-DF2's lattice (a = 4.230 Å), and is 6.4 Å thick, with its lowest 50% of atoms held and N and Ti outermost. In rev-vdW-DF2 it had the lowest surface energy of 6 endings with the film's own formula, of 6 low-index faces that aren't polar, each in its smallest cell. In rev-vdW-DF2's tests of this slab with Cl, CO and an adatom, a finer k-mesh than the energies' moved an energy of adsorption by up to 0.03 eV (1.4%), a wider cell (where the site was the same) by 0.010 eV (0.5%), and more held layers by 0.12 eV (6.2%), where the percentages are of those energies' mean size. Its low work function can bring the program's warning of density in the vacuum, but 7.5 Å more vacuum moved the energies of NH₃, NH₂ and Br by under 0.001 eV (0.1% of their binding). Vibrations are taken on a rigid slab, so by the reduced mass the stretch of a bond to one of its N, other than H's, can be a quarter or more too low.", "method": "Plane-wave PAW DFT in our DFT code. rev-vdW-DF2 made the structures and vibrations, from starts that learned potentials proposed, and r²SCAN+rVV10, optB88-vdW and RPBE are single points on those structures. optB88-vdW is close kin to rev-vdW-DF2, so their agreement shows little, and RPBE has no dispersion, so it binds large fragments too weakly. A star marks what is adsorbed. Each fragment is alone in its cell on a clean face, where a film that grows is crowded and rough. Energies are electronic, with no zero-point energy unless they say so. The slab is Ti48N48, with its lowest 48 atoms held, in a cell of 1.07 nm² by 22.5 Å, with a dipole correction. Its k-mesh is 2×2 shifted for structures and 3×3 for energies, which are extrapolated from a Gaussian smearing of 0.2 eV. Each energy had a search for lower electronic states. rev-vdW-DF2's also tested for a magnet, and the other methods have spin only where it found one. Wavenumbers are with the slab held still, so by the reduced mass the stretch of a bond to one of its atoms is too low, by up to about half where that atom is much the lighter. Reactants and products are each at their lowest found, and apart, from runs that aren't among those timed here. For a metal complex that any cycle doses, a whole silane, H2, O2, O3 and N2O, that is only among the forms in which it lands from the gas. Atoms count as bonded within 1.22 times the sum of their covalent radii plus 0.1 Å, and hollows of different stacking aren't told apart.", "search": "The learned potential PET-MAD began 18 scans and 40 guesses with the bonds half made, and refined the lowest, which it also tried at 24 other places. Another learned potential climbed from 32 copies of the lowest tops. DFT tried 2 of the lowest paths, and a lower one may exist. Moves between sites and conformers are taken to be faster than the step. One calculator jumped between all these structures, which is the likely cause of any warning on its trajectory's energy.", "known_errors": ["Against 15 barriers of small molecules on Ru, Rh, Ir and NiAl, derived from measurements (three are those of functionals that match molecular beams, one of them RPBE), the mean absolute error was 0.41 eV (46% of the mean size) in rev-vdW-DF2, 0.50 (55%) in r²SCAN+rVV10, 0.35 (39%) in optB88-vdW and 0.16 (18%) in RPBE. On average rev-vdW-DF2 put the 7 from the gas 0.56 eV (77%) too low, the 5 splittings on the surface 0.29 eV (31%) too low and the 3 recombinations 0.28 eV (22%) too high. In rev-vdW-DF2, 29 differences between them of over 0.2 eV (0.87 on average) were 58% off, and 86% had the right sign. So rev-vdW-DF2 missed our pass mark (0.2 eV and 25%, with differences under 50% off and 85% right in sign). RPBE met it. Trends between faces are barely tested. No measured case had a halogen, a precursor or a large ligand, or was on Mo or a silicide.", "In all 26 whole reactions that were checked against tabulated enthalpies (of metal halides, carbonyls and RuO₄), all four methods put the way from the gaseous precursor to the film too far uphill, by a mean 1.6 to 1.9 eV a molecule (47% to 57% of the mean size). Their spread doesn't show this error, and how it's shared among the steps is unknown.", "A random 162 steps were searched again on PET-MAD alone, about three times as hard and from another seed. In rev-vdW-DF2 its top was over 0.1 eV lower (about 14% of a typical barrier) in 24, and that much higher in 11. Only 10 of the lower ones were converged saddles that lead to the products, and those were at most 0.5 eV lower.", "As a test of the program alone, VASP made r²SCAN+rVV10 single points on the same structures for 1099 steps of smaller fragments without spin. Its barriers differed from our DFT code's by a mean 0.004 eV (0.6% of their mean size), and by at most 0.03."], "outcome": "The top is a saddle that was converged on DFT's forces, with a negative curvature along its mode. DFT relaxations from its two sides gave the structures before and after it. Those could stop at 0.05 eV/Å, so either may be a shelf and no true minimum.", "top_above_the_reactants_eV": {"rev-vdW-DF2": 2.21, "r²SCAN+rVV10": 2.38, "optB88-vdW": 2.21, "RPBE": 2.23, "range": "0.17 eV, 8% of their mean size (0.17 eV without RPBE)"}, "reaction_energy_eV": {"rev-vdW-DF2": 0.85, "r²SCAN+rVV10": 0.9, "optB88-vdW": 0.79, "RPBE": 0.79, "range": "0.11 eV, 13% of their mean size (0.11 eV without RPBE)", "signs": "agree"}, "rates": {"about": "By transition-state theory, at kT/h over the highest in free energy of the top and the two sides, with no tunnelling, diffusion or count of equivalent paths. Where two fragments meet, a constant is per site, and is to be multiplied by both coverages. The adsorbate's atoms vibrate harmonically on a rigid slab, with imaginary modes and those under 50 cm⁻¹ raised to that, which understates the entropy of what is loosely bound.", "°C": [200, 300, 400], "forward": {"rev-vdW-DF2_zero_point_change_to_the_top_eV": -0.02, "rev-vdW-DF2_prefactor_over_the_top_at_300_°C_per_s": "6.7e+12", "log10_rate_constant_per_s": {"rev-vdW-DF2": [-10.5, -6.4, -3.5], "r²SCAN+rVV10": [-12.3, -7.9, -4.8], "optB88-vdW": [-10.5, -6.4, -3.5], "RPBE": [-10.7, -6.6, -3.7], "range": [1.8, 1.5, 1.3], "range_without_RPBE": [1.8, 1.5, 1.3]}}, "backward": {"rev-vdW-DF2_zero_point_change_to_the_top_eV": -0.01, "rev-vdW-DF2_prefactor_over_the_top_at_300_°C_per_s": "6.9e+12", "log10_rate_constant_per_s": {"rev-vdW-DF2": [-1.5, 1.0, 2.8], "r²SCAN+rVV10": [-2.7, 0.0, 1.9], "optB88-vdW": [-2.2, 0.5, 2.3], "RPBE": [-2.4, 0.3, 2.2], "range": [1.2, 1.0, 0.9], "range_without_RPBE": [1.2, 1.0, 0.9]}}}, "in_rev-vdW-DF2": {"apart": {"Ti(NH)F4*": "Ti to 1 N and 4 Ti; F to 1 Ti (×3); N to 1 Ti", "TiF4*": "Ti to 1 N and 4 Ti; F to 1 Ti (×4)", "NH*": "N to 1 Ti"}, "along_the_path": {"before": {"eV_against_the_top_on_the_structures_mesh": -2.23, "parting_Ti1–N6_Å": 1.85, "bonded": "Ti to 1 N and 4 Ti; F to 1 Ti (×3); N to 1 Ti"}, "top": {"eV_against_the_top_on_the_structures_mesh": 0.0, "parting_Ti1–N6_Å": 3.04, "bonded": "Ti to 1 N and 4 Ti; F to 1 Ti (×3); N to 2 Ti"}, "after": {"eV_against_the_top_on_the_structures_mesh": -0.04, "parting_Ti1–N6_Å": 3.51, "bonded": "Ti to 1 N and 4 Ti; F to 1 Ti (×3); N to 2 Ti"}}, "at_the_top": {"bonds_to_the_slab_Å": {"Ti1–N(s)": [2.06], "Ti1–Ti(s)": [2.97, 3.03, 3.08, 3.11], "F3–Ti(s)": [2.06], "F4–Ti(s)": [2.11], "F5–Ti(s)": [2.09], "N6–Ti(s)": [1.94, 2.24]}, "own_bonds_Å": {"Ti1–F2": 1.79, "Ti1–F3": 1.99, "Ti1–F4": 1.93, "Ti1–F5": 1.93, "N6–H7": 1.03}, "bader_charge_e": -1.52, "bader_charges_e": {"Ti1": 2.12, "F2": -0.62, "F3": -0.73, "F4": -0.7, "F5": -0.71, "N6": -1.19, "H7": 0.31}, "work_function_eV": {"clean": 3.17, "with_it": 4.69}, "d_band_centre_of_the_bonded_atoms_when_clean_eV": 0.79, "largest_move_of_a_slab_atom_Å": 0.27, "wavenumbers_cm-1": "110i 78 103 129 138 174 196 228 244 283 291 316 351 394 472 487 531 564 679 729 3275", "structure_Å": "Ti1 0.00 0.00 2.11; F2 0.72 0.26 3.73; F3 -0.43 1.94 2.02; F4 -1.90 -0.32 2.05; F5 0.27 -1.91 2.01; N6 3.00 -0.22 1.62; H7 3.43 0.45 2.28; Ti(s) -2.18 -0.34 -0.04; Ti(s) 0.35 -2.08 -0.07; Ti(s) -0.49 2.22 -0.02; Ti(s) 2.09 0.51 0.07; N(s) -0.03 0.07 0.05; Ti(s) 4.36 -1.10 0.08"}}, "run_times": ["a search for a fragment's poses with the learned potential PET-MAD (103 atoms): 546 s on 16 vCPUs (AMD EPYC).", "a search for a step's saddles with the learned potential PET-MAD (103 atoms): 953 s on 16 vCPUs (AMD EPYC).", "rev-vdW-DF2 search for a saddle and its ends in our DFT code, with the learned potential PET-MAD choosing the steps (103 atoms): 3,259 s on 16 vCPUs (Intel Xeon).", "rev-vdW-DF2 relaxation of a slab in our DFT code (96 atoms): 72 s on 16 vCPUs (Intel Xeon).", "rev-vdW-DF2 single point on a slab in our DFT code, with a search for lower electronic states, 3 runs (96 to 103 atoms): 50 to 616 s each on 16 vCPUs (AMD EPYC, Intel Xeon).", "r²SCAN+rVV10 single point on a slab in our DFT code, with a search for lower electronic states, 2 runs (96 to 103 atoms): 131 to 217 s each on 16 vCPUs (AMD EPYC, Intel Xeon).", "optB88-vdW single point on a slab in our DFT code, with a search for lower electronic states, 2 runs (96 to 103 atoms): 105 to 176 s each on 16 vCPUs (Intel Xeon).", "RPBE single point on a slab in our DFT code, with a search for lower electronic states, 2 runs (96 to 103 atoms): 45 to 47 s each on 16 vCPUs (AMD EPYC, Intel Xeon).", "searches for saddles and their ends with a learned potential, and not DFT (103 atoms): 14 s on one shared H100.", "rev-vdW-DF2 force constants of an adsorbate by finite differences in our DFT code, 2 runs (103 atoms): 223 to 459 s each on 16 vCPUs (AMD EPYC, Intel Xeon)."]}